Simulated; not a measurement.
{"formula": "CaCo2B6", "space_group": "Immm", "property": "plasma frequency and Fermi velocity", "method": {"name": "r²SCAN", "program": "The DFT code and BoltzTraP2 26.3.1", "known_error": "In our tests on 28 metals, its plasma frequencies missed the measured ones by 13% in the median and were mostly too high, most of all in the magnets Fe and FeSn, at 1.7 and 2.6 times the measured."}, "notes": ["BoltzTraP2 interpolated the bands from 3278 irreducible k-points. The sums over the Fermi surface are at 300 K, without spin–orbit coupling. The plasma frequency is Drude's, unscreened. All electrons are taken to have one mean free path λ, which isn't calculated. Correlations that make electrons heavier are left out.", "The remaining notes are on the crystal's structure and ground state.", "r²SCAN puts the magnetic metals Cr, Fe and Co too low in energy beside many of their compounds, so one that has been made can seem unstable, most of all where that element is among its competing phases."], "structure": {"cell": {"a": 3.096, "b": 6.206, "c": 8.21}, "sites": [["Ca", "2a", 0, 0, 0], ["Co", "4j", 0.5, 0, 0.3405], ["B", "4h", 0, 0.14, 0.5], ["B", "8l", 0, 0.2345, 0.3047]], "relaxed_in": "r²SCAN", "starting_structure": "a calculated one from the Open Quantum Materials Database"}, "values": {"plasma_frequency_eV": 1.78, "rms_fermi_velocity_1e5_m_per_s": 2.42, "resistivity_times_mean_free_path_1e-16_ohm_m2": 42.2, "lowest_plasma_frequency_eV": 1.42, "highest_plasma_frequency_eV": 2.09, "resistivity_times_mean_free_path_along_best_axis_1e-16_ohm_m2": 35.0, "resistivity_times_mean_free_path_along_worst_axis_1e-16_ohm_m2": 53.5}, "ground_state": {"method": "r²SCAN", "program": "dft", "energy_above_hull_meV_per_atom": 49, "magnetic_order": "none"}, "notes_on_the_results": {"notes": ["The plasma frequency is 2.09 eV along b, 1.76 along a and 1.42 along c, with a root mean square of 1.78. On their own k-mesh, these sums have 0.18 states per eV and atom at the Fermi level.", "The resistivity times λ is 35.0 × 10⁻¹⁶ Ω m² along b, 41.9 along a and 53.5 along c, with a harmonic mean of 42.2."]}, "run_times": {"this_property": ["r²SCAN single point with band energies (9 atoms, 640 k-points, bands at 192 k-points): 15 s on 4 vCPUs (AMD EPYC).", "r²SCAN single point with band energies, 7 runs (9 atoms, 640 k-points): from 8 s (bands at 320 k-points) to 15 s (bands at 1,639 k-points) on 16 vCPUs (AMD EPYC), summing to 75 s.", "BoltzTraP2, band interpolation and Boltzmann transport, 3 runs (9 atoms, 4 bands): from 5 s (192 irreducible k-points) to 9 s (1,066 irreducible k-points) on 4 vCPUs (AMD EPYC), summing to 19 s.", "BoltzTraP2, band interpolation and Boltzmann transport (9 atoms, 4 bands, 3,278 irreducible k-points): 58 s on 32 vCPUs (AMD EPYC).", "Together these used 53 vCPU-minutes."]}}